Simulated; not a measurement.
{"material": "ScPd₂Ga on diamond(001)", "family": "contacts to diamond", "design": {"semiconductor": "diamond", "face": "(001)", "contact": "ScPd2Ga", "termination": null}, "name": "ScPd₂Ga on diamond(001)", "semiconductor": "diamond", "semiconductor_face": "(001)", "contact": "ScPd2Ga", "contact_structure": "relaxed from COD 1523491", "contact_space_group": "Fm-3m", "spin": "none, so any magnetic order is left out", "terminating_element": null, "segregated_element": null, "method": "Periodic cells of alternating semiconductor and contact, each with two interfaces and its own orientation of the contact, which takes the strain. The learned potential PET-MAD chose each cell's endings and arrangement. Our DFT code then relaxed all but the semiconductor's middle in r²SCAN (PAW, 480 eV). A barrier joins r²SCAN's Fermi level to the bulk's HSE06 band edges through the electrostatic potential in that middle, with spin–orbit coupling in the valence edge. It and the interface energy are means of the cell's two interfaces. The interface energy is against the bulk semiconductor and the strained contact, whose strain energy is the learned potential's, at the chemical potentials given, which are in the middle of any range that is left free, and against the pure element for any added atoms. That with no reservoir has each cell at the potentials that favour it least, of those that the two crystals allow. A relaxation has settled once its forces are under 0.12 eV/Å and the next step promises under 0.03 eV, or once they are under 0.35 eV/Å and two steps have gained under 0.03 eV.", "check_against_measurements": {"summary": "This method failed its comparison with measurements on such contacts. Against published hole barriers of 38 contacts on bare or terminated diamond, it was 0.62 eV off (root mean square), and 0.31 eV too high on average. The difference between two contacts or terminations was 0.66 eV off, which ties with the 0.67 eV of predicting none. Compounds and interface energies are unchecked. That comparison came before terminated faces were made to keep their order, and a rerun of most of those cases was no better. The calculated gap is 5.30 eV, against a measured 5.47 (as quoted by Baumann and Nemanich, Journal of Applied Physics 83, 2072, 1998). So these values are this method's, and aren't known to be a real contact's.", "properties": {}}, "notes": ["with one cell, the barrier is that of the arrangement found, and another search could give a different one", "every interface is clean and at 0 K; the search lets the outer 3 to 4 Å of each crystal mix, which for a reactive metal can take up most or all of the contact, as that may be only 11 Å thick", "the search is short and can miss the lowest arrangement, and the barriers have no image lowering or band bending", "the k-mesh is shifted to leave out the zone's centre, so states at a band's very edge aren't sampled; a negative barrier means that the Fermi level lies in the band, and its size is rough", "VASP supplied the band edges' small steps from the k-mesh to the true extrema, and the spin–orbit shift"], "electron_barrier_eV": 4.19, "hole_barrier_eV": 1.11, "hse06_band_gap_eV": 5.3, "interface_energy_J_per_m2": 4.29, "interface_energy_with_no_reservoir_J_per_m2": 4.29, "values_are": "means over the cells", "cells_without_a_result": 0, "barrier_standard_error_eV": 0.14, "barrier_standard_error_is": "from the 0.14 eV by which such a contact's cells usually scatter", "chemical_potentials_against_the_elements_eV": {"C": 0.0, "Sc": -1.2, "Pd": -0.6, "Ga": -1.2}, "cells": [{"contact_face": "(110)", "contact_strains_percent": [3.2, -2.7], "area_angstrom2": 57.1, "formula": "C159Ga12Pd24Sc12", "electron_barrier_eV": 4.19, "hole_barrier_eV": 1.11, "interface_energy_J_per_m2": 4.29, "k_mesh": [4, 4, 1], "largest_force_eV_per_angstrom": 0.194, "relaxation_settled": true, "thickest_mixed_layer_angstrom": 0.0, "contact_atoms": 48, "contact_atoms_over_3.6_angstrom_from_the_semiconductors": 32, "structure_from_the_learned_potential": {"lattice_angstrom": [[-7.553, 0.0, 0.0], [-2.518, -7.553, 0.0], [-2.431, -2.14, 29.766]], "species": ["Ga", "Sc", "Sc", "Ga", "Pd", "Pd", "Pd", "Pd", "Pd", "Pd", "Pd", "Sc", "Ga", "Pd", "Ga", "Sc", "C", "C", "C", "C", "C", "C", "C", "C", "C", "C", "C", "C", "C", "C", "C", "C", "C", "C", "C", "C", "C", "C", "C", "C", "C", "C", "C", "C", "C", "C", "C", "C", "C", "C", "C", "C", "C", "C", "C", "C", "C", "C", "C", "C", "C", "C", "C", "C", "C", "C", "C", "C", "C", "C", "C", "C", "C", "C", "C", "C", "C", "C", "C", "C", "C", "C", "C", "C", "C", "C", "C", "C", "C", "C", "C", "C", "C", "C", "C", "C", "C", "C", "C", "C", "C", "C", "C", "C", "C", "C", "C", "C", "C", "C", "C", "C", "C", "C", "C", "C", "C", "C", "C", "C", "C", "C", "C", "C", "C", "C", "C", "C", "C", "C", "C", "C", "C", "C", "C", "C", "C", "C", "C", "C", "C", "C", "C", "C", "C", "C", "C", "C", "C", "C", "C", "C", "C", "C", "C", "C", "C", "C", "C", "C", "C", "C", "C", "C", "C", "C", "C", "C", "C", "C", "C", "C", "C", "C", "C", "Pd", "Sc", "Ga", "Pd", "Ga", "Sc", "Pd", "Pd", "Pd", "Pd", "Sc", "Pd", "Pd", "Sc", "Ga", "Ga", "Pd", "Pd", "Sc", "Sc", "Ga", "Ga", "Pd", "Pd", "Pd", "Pd", "Sc", "Sc", "Ga", "Ga", "Pd", "Pd"], "cartesian_positions_angstrom": [[-7.542, -3.903, -12.161], [-2.438, -5.684, -12.054], [-5.036, -2.03, -12.058], [-2.54, -0.046, -11.993], [-7.619, -6.964, -12.101], [-4.925, -4.721, -11.985], [-7.688, -0.946, -11.78], [-2.422, -2.704, -11.651], [-6.416, -2.956, -10.016], [-3.858, -6.493, -9.913], [-8.888, -4.56, -9.886], [-6.48, -5.719, -9.941], [-6.276, -0.29, -9.802], [-3.699, -0.891, -9.703], [-3.867, -3.811, -9.696], [-1.302, -1.99, -9.036], [-3.721, -2.514, -8.105], [-6.332, -2.556, -8.02], [-8.798, -5.475, -7.937], [-8.797, -7.1, -7.912], [-6.3, -7.148, -7.909], [-3.779, -5.555, -7.876], [-3.775, -7.107, -7.864], [-6.279, -5.493, -7.862], [-5.023, -2.49, -7.266], [-2.571, -2.515, -7.17], [-7.473, -2.513, -7.15], [-2.503, -5.144, -7.131], [-5.031, -5.147, -7.1], [-2.503, -7.455, -7.097], [-7.547, -5.137, -7.106], [-7.553, -7.453, -7.092], [-5.046, -7.471, -7.084], [-2.514, -3.796, -6.322], [-5.031, -3.807, -6.303], [-5.036, -1.235, -6.291], [-2.511, -1.259, -6.286], [-7.564, -3.801, -6.305], [-7.544, -1.241, -6.278], [-2.509, -6.295, -6.112], [-7.568, -6.294, -6.113], [-5.042, -6.3, -6.097], [-6.295, -3.787, -5.385], [-3.776, -3.781, -5.377], [-1.26, -3.788, -5.386], [-1.256, -1.26, -5.372], [-3.776, -1.254, -5.371], [-6.283, -1.255, -5.363], [-6.306, -6.296, -5.272], [-3.776, -6.299, -5.273], [-8.815, -6.292, -5.267], [-6.293, -2.528, -4.473], [-3.776, -2.516, -4.473], [-1.259, -2.525, -4.476], [-3.78, -5.03, -4.439], [-8.815, -5.028, -4.436], [-3.778, -0.01, -4.436], [-6.294, -5.028, -4.437], [-6.292, -0.005, -4.433], [-1.254, -0.018, -4.437], [-2.518, -5.036, -3.561], [-2.518, -2.518, -3.561], [-7.553, -5.036, -3.561], [-7.553, -2.518, -3.561], [-7.553, 0.0, -3.561], [-5.036, -5.036, -3.561], [-5.036, -2.518, -3.561], [-5.036, 0.0, -3.561], [-2.518, 0.0, -3.561], [-2.518, -3.777, -2.67], [-2.518, -1.259, -2.67], [-7.553, -3.777, -2.67], [-7.553, -1.259, -2.67], [-2.518, -6.294, -2.67], [-5.036, -3.777, -2.67], [-5.036, -1.259, -2.67], [-7.553, -6.294, -2.67], [-5.036, -6.294, -2.67], [-8.812, -6.294, -1.78], [-1.259, -3.777, -1.78], [-6.294, -6.294, -1.78], [-6.294, -3.777, -1.78], [-6.294, -1.259, -1.78], [-3.777, -6.294, -1.78], [-3.777, -3.777, -1.78], [-3.777, -1.259, -1.78], [-1.259, -1.259, -1.78], [-8.812, -5.036, -0.89], [-1.259, -2.518, -0.89], [-6.294, -5.036, -0.89], [-6.294, -2.518, -0.89], [-6.294, 0.0, -0.89], [-3.777, -5.036, -0.89], [-3.777, -2.518, -0.89], [-3.777, 0.0, -0.89], [-1.259, 0.0, -0.89], [-7.553, -7.553, 0.0], [-7.553, -5.036, 0.0], [-5.036, -7.553, 0.0], [-5.036, -5.036, 0.0], [-5.036, -2.518, 0.0], [-2.518, -7.553, 0.0], [-2.518, -5.036, 0.0], [-2.518, -2.518, 0.0], [-7.553, -2.518, 0.0], [-7.553, -6.294, 0.89], [-7.553, -3.777, 0.89], [-5.036, -6.294, 0.89], [-5.036, -3.777, 0.89], [-5.036, -1.259, 0.89], [-2.518, -6.294, 0.89], [-2.518, -3.777, 0.89], [-2.518, -1.259, 0.89], [-7.553, -1.259, 0.89], [-3.777, -1.259, 1.78], [-6.294, -6.294, 1.78], [-1.259, -1.259, 1.78], [-3.777, -6.294, 1.78], [-3.777, -3.777, 1.78], [-6.294, -1.259, 1.78], [-8.812, -6.294, 1.78], [-8.812, -3.777, 1.78], [-6.294, -3.777, 1.78], [-6.294, -7.553, 2.67], [-6.294, -5.036, 2.67], [-3.777, -7.553, 2.67], [-3.777, -5.036, 2.67], [-3.777, -2.518, 2.67], [-8.812, -7.553, 2.67], [-8.812, -5.036, 2.67], [-1.259, -2.518, 2.67], [-6.294, -2.518, 2.67], [-2.518, -2.518, 3.561], [-2.518, 0.0, 3.561], [-7.553, -2.518, 3.561], [-2.518, -7.553, 3.561], [-2.518, -5.036, 3.561], [-5.036, -2.518, 3.561], [-7.553, -7.553, 3.561], [-7.553, -5.036, 3.561], [-5.036, -5.036, 3.561], [-7.558, -3.772, 4.388], [-2.522, -3.776, 4.394], [-5.04, -3.771, 4.392], [-2.523, -6.273, 4.474], [-2.519, -1.278, 4.471], [-7.558, -1.278, 4.469], [-5.032, -6.281, 4.474], [-7.554, -6.306, 4.501], [-5.04, -1.253, 4.499], [-8.81, -3.774, 5.225], [-6.299, -3.773, 5.23], [-3.786, -3.778, 5.234], [-1.271, -1.286, 5.375], [-3.788, -6.269, 5.394], [-8.832, -6.28, 5.42], [-6.268, -6.293, 5.431], [-6.304, -1.284, 5.427], [-3.767, -1.274, 5.425], [-8.814, -4.932, 6.202], [-1.269, -0.007, 6.21], [-3.77, -2.624, 6.222], [-6.3, -2.624, 6.229], [-6.283, -4.94, 6.22], [-3.787, -4.936, 6.229], [-1.256, -2.613, 6.221], [-6.152, -7.561, 6.3], [-8.958, -7.549, 6.325], [-7.557, -4.668, 7.003], [-2.516, -4.572, 7.015], [-2.518, -2.981, 7.018], [-5.032, -2.976, 7.022], [-7.551, -2.933, 7.048], [-5.036, -4.594, 7.062], [-2.647, -7.549, 7.214], [-7.555, -7.234, 7.943], [-2.348, -0.396, 8.257], [-2.454, -5.98, 8.677], [-7.509, -1.514, 8.784], [-4.924, -2.106, 8.836], [-7.356, -4.262, 9.095], [-4.968, -5.443, 9.014], [-2.381, -3.124, 9.142], [-3.602, -1.188, 10.861], [-3.704, -7.089, 10.876], [-6.117, -0.082, 10.817], [-6.171, -2.67, 11.053], [-8.946, -4.992, 11.15], [-3.911, -4.119, 11.122], [-1.179, -2.196, 11.164], [-6.173, -6.052, 11.179], [-4.952, -5.165, 13.475], [-7.356, -1.113, 13.156], [-7.39, -4.021, 13.178], [-2.457, -0.414, 13.256], [-2.484, -6.034, 13.271], [-4.912, -2.179, 13.307], [-7.498, -6.825, 13.228], [-2.513, -3.295, 13.369], [-8.597, -5.147, 15.393], [-3.602, -1.515, 15.56], [-3.63, -4.225, 15.681], [-6.099, -0.389, 15.528], [-6.134, -6.094, 15.558], [-1.112, -2.311, 15.422], [-3.606, -7.075, 15.424], [-6.152, -3.204, 15.52]]}, "structure_relaxed_in_r2scan": {"lattice_angstrom": [[-7.553, 0.0, 0.0], [-2.518, -7.553, 0.0], [-2.399, -2.272, 29.765]], "species": ["Ga", "Sc", "Sc", "Ga", "Pd", "Pd", "Pd", "Pd", "Pd", "Pd", "Pd", "Sc", "Ga", "Pd", "Ga", "Sc", "C", "C", "C", "C", "C", "C", "C", "C", "C", "C", "C", "C", "C", "C", "C", "C", "C", "C", "C", "C", "C", "C", "C", "C", "C", "C", "C", "C", "C", "C", "C", "C", "C", "C", "C", "C", "C", "C", "C", "C", "C", "C", "C", "C", "C", "C", "C", "C", "C", "C", "C", "C", "C", "C", "C", "C", "C", "C", "C", "C", "C", "C", "C", "C", "C", "C", "C", "C", "C", "C", "C", "C", "C", "C", "C", "C", "C", "C", "C", "C", "C", "C", "C", "C", "C", "C", "C", "C", "C", "C", "C", "C", "C", "C", "C", "C", "C", "C", "C", "C", "C", "C", "C", "C", "C", "C", "C", "C", "C", "C", "C", "C", "C", "C", "C", "C", "C", "C", "C", "C", "C", "C", "C", "C", "C", "C", "C", "C", "C", "C", "C", "C", "C", "C", "C", "C", "C", "C", "C", "C", "C", "C", "C", "C", "C", "C", "C", "C", "C", "C", "C", "C", "C", "C", "C", "C", "C", "C", "C", "Pd", "Sc", "Ga", "Pd", "Ga", "Sc", "Pd", "Pd", "Pd", "Pd", "Sc", "Pd", "Pd", "Sc", "Ga", "Ga", "Pd", "Pd", "Sc", "Sc", "Ga", "Ga", "Pd", "Pd", "Pd", "Pd", "Sc", "Sc", "Ga", "Ga", "Pd", "Pd"], "cartesian_positions_angstrom": [[-7.62, -3.881, -12.163], [-2.573, -5.579, -12.103], [-4.922, -1.861, -12.037], [-2.524, 0.078, -11.996], [-7.652, -6.729, -12.163], [-5.087, -4.554, -11.97], [-7.57, -0.864, -11.949], [-2.3, -2.592, -11.569], [-6.501, -2.82, -10.044], [-3.889, -6.364, -9.905], [-8.942, -4.555, -9.892], [-6.542, -5.646, -9.907], [-6.275, -0.192, -9.858], [-3.667, -0.866, -9.702], [-3.914, -3.664, -9.758], [-1.293, -1.857, -8.977], [-3.732, -2.515, -8.096], [-6.349, -2.541, -8.032], [-8.803, -5.465, -7.942], [-8.802, -7.098, -7.933], [-6.3, -7.154, -7.92], [-3.784, -5.562, -7.851], [-3.772, -7.09, -7.873], [-6.29, -5.425, -7.858], [-5.031, -2.486, -7.268], [-2.582, -2.518, -7.162], [-7.475, -2.527, -7.141], [-2.51, -5.13, -7.126], [-5.042, -5.138, -7.093], [-2.493, -7.454, -7.107], [-7.554, -5.122, -7.094], [-7.554, -7.45, -7.108], [-5.049, -7.464, -7.097], [-2.518, -3.796, -6.312], [-5.036, -3.804, -6.3], [-5.042, -1.221, -6.3], [-2.522, -1.248, -6.288], [-7.562, -3.8, -6.284], [-7.541, -1.236, -6.285], [-2.498, -6.294, -6.113], [-7.552, -6.293, -6.114], [-5.035, -6.304, -6.098], [-6.288, -3.782, -5.373], [-3.781, -3.78, -5.385], [-1.261, -3.784, -5.383], [-1.257, -1.252, -5.381], [-3.786, -1.252, -5.375], [-6.286, -1.251, -5.371], [-6.293, -6.298, -5.267], [-3.766, -6.297, -5.272], [-8.804, -6.291, -5.266], [-6.292, -2.516, -4.474], [-3.778, -2.517, -4.478], [-1.26, -2.517, -4.482], [-3.778, -5.026, -4.441], [-8.813, -5.024, -4.437], [-3.78, -0.01, -4.433], [-6.294, -5.03, -4.436], [-6.292, -0.007, -4.435], [-1.257, -0.01, -4.438], [-2.518, -5.036, -3.561], [-2.518, -2.518, -3.561], [-7.553, -5.036, -3.561], [-7.553, -2.518, -3.561], [-7.553, 0.0, -3.561], [-5.036, -5.036, -3.561], [-5.036, -2.518, -3.561], [-5.036, 0.0, -3.561], [-2.518, 0.0, -3.561], [-2.518, -3.777, -2.67], [-2.518, -1.259, -2.67], [-7.553, -3.777, -2.67], [-7.553, -1.259, -2.67], [-2.518, -6.294, -2.67], [-5.036, -3.777, -2.67], [-5.036, -1.259, -2.67], [-7.553, -6.294, -2.67], [-5.036, -6.294, -2.67], [-8.812, -6.294, -1.78], [-1.259, -3.777, -1.78], [-6.294, -6.294, -1.78], [-6.294, -3.777, -1.78], [-6.294, -1.259, -1.78], [-3.777, -6.294, -1.78], [-3.777, -3.777, -1.78], [-3.777, -1.259, -1.78], [-1.259, -1.259, -1.78], [-8.812, -5.036, -0.89], [-1.259, -2.518, -0.89], [-6.294, -5.036, -0.89], [-6.294, -2.518, -0.89], [-6.294, 0.0, -0.89], [-3.777, -5.036, -0.89], [-3.777, -2.518, -0.89], [-3.777, 0.0, -0.89], [-1.259, 0.0, -0.89], [-7.553, -7.553, 0.0], [-7.553, -5.036, 0.0], [-5.036, -7.553, 0.0], [-5.036, -5.036, 0.0], [-5.036, -2.518, 0.0], [-2.518, -7.553, 0.0], [-2.518, -5.036, 0.0], [-2.518, -2.518, 0.0], [-7.553, -2.518, 0.0], [-7.553, -6.294, 0.89], [-7.553, -3.777, 0.89], [-5.036, -6.294, 0.89], [-5.036, -3.777, 0.89], [-5.036, -1.259, 0.89], [-2.518, -6.294, 0.89], [-2.518, -3.777, 0.89], [-2.518, -1.259, 0.89], [-7.553, -1.259, 0.89], [-3.777, -1.259, 1.78], [-6.294, -6.294, 1.78], [-1.259, -1.259, 1.78], [-3.777, -6.294, 1.78], [-3.777, -3.777, 1.78], [-6.294, -1.259, 1.78], [-8.812, -6.294, 1.78], [-8.812, -3.777, 1.78], [-6.294, -3.777, 1.78], [-6.294, -7.553, 2.67], [-6.294, -5.036, 2.67], [-3.777, -7.553, 2.67], [-3.777, -5.036, 2.67], [-3.777, -2.518, 2.67], [-8.812, -7.553, 2.67], [-8.812, -5.036, 2.67], [-1.259, -2.518, 2.67], [-6.294, -2.518, 2.67], [-2.518, -2.518, 3.561], [-2.518, 0.0, 3.561], [-7.553, -2.518, 3.561], [-2.518, -7.553, 3.561], [-2.518, -5.036, 3.561], [-5.036, -2.518, 3.561], [-7.553, -7.553, 3.561], [-7.553, -5.036, 3.561], [-5.036, -5.036, 3.561], [-7.545, -3.775, 4.392], [-2.511, -3.777, 4.4], [-5.036, -3.777, 4.398], [-2.524, -6.284, 4.474], [-2.514, -1.274, 4.466], [-7.556, -1.268, 4.478], [-5.029, -6.282, 4.466], [-7.55, -6.303, 4.495], [-5.036, -1.25, 4.504], [-8.788, -3.776, 5.236], [-6.302, -3.777, 5.246], [-3.778, -3.777, 5.234], [-1.27, -1.279, 5.374], [-3.786, -6.272, 5.388], [-8.83, -6.283, 5.406], [-6.263, -6.296, 5.409], [-6.301, -1.267, 5.431], [-3.76, -1.264, 5.422], [-8.8, -4.952, 6.202], [-1.282, -0.004, 6.202], [-3.784, -2.617, 6.213], [-6.298, -2.609, 6.236], [-6.282, -4.96, 6.209], [-3.779, -4.942, 6.231], [-1.242, -2.605, 6.229], [-6.138, -7.555, 6.29], [-8.949, -7.535, 6.328], [-7.552, -4.804, 7.007], [-2.499, -4.552, 6.987], [-2.522, -2.983, 6.994], [-5.032, -2.972, 7.034], [-7.545, -2.821, 7.069], [-5.038, -4.609, 7.062], [-2.645, -7.53, 7.198], [-7.518, -7.149, 7.978], [-2.311, -0.483, 8.176], [-2.415, -6.082, 8.71], [-7.453, -1.44, 8.766], [-4.934, -2.077, 8.798], [-7.297, -4.258, 9.046], [-4.973, -5.528, 9.005], [-2.394, -3.369, 9.065], [-3.546, -1.251, 10.714], [-3.703, -7.112, 10.938], [-6.072, -0.121, 10.901], [-6.148, -2.687, 11.01], [-8.918, -5.028, 11.121], [-3.926, -4.173, 11.125], [-1.157, -2.279, 11.044], [-6.189, -6.102, 11.172], [-4.942, -5.365, 13.43], [-7.331, -1.191, 13.134], [-7.378, -4.042, 13.159], [-2.477, -0.565, 13.181], [-2.448, -6.116, 13.294], [-4.91, -2.278, 13.254], [-7.481, -6.762, 13.276], [-2.534, -3.472, 13.386], [-8.576, -5.097, 15.538], [-3.605, -1.698, 15.459], [-3.702, -4.367, 15.674], [-6.072, -0.391, 15.492], [-6.162, -6.156, 15.558], [-1.118, -2.38, 15.402], [-3.694, -7.241, 15.367], [-6.151, -3.153, 15.487]]}}], "run_times": ["structure search with the learned potential PET-MAD (207 atoms): 1,113 s on 16 vCPUs (Intel Xeon).", "r²SCAN relaxation in our DFT code (207 atoms): 478 s on 16 vCPUs (AMD EPYC).", "r²SCAN single point in our DFT code (207 atoms): 364 s on 16 vCPUs (AMD EPYC)."]}